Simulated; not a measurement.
{"formula": "HfTi2Al2", "space_group": "P4/mbm", "property": "magnetic moments under pressure", "method": {"name": "r²SCAN, from cells of slightly less and more volume with the shape and atoms relaxed, at 0 K", "program": "dft", "known_error": "In our tests of r²SCAN on three strongly magnetic metals, the net moment's fall with pressure was within 12% of the measured one in two of them, but three times too small in YFe₂, and in 29 crystals whose d ln m/d ln V was 1 or more, another meta-GGA found no magnetic order in half, and typically differed by a factor of two in the rest."}, "notes": ["The values leave out spin–orbit coupling.", "The remaining notes are on the crystal's structure and ground state.", "r²SCAN can give a metal moments that are too large, or that the real one lacks, and can choose the wrong order."], "values": {"log_moment_slope_with_log_volume": 2.4, "hydrostatic_bulk_modulus_GPa": 113}, "structure": {"cell": {"a": 7.419, "c": 3.223}, "sites": [["Hf", "2a", 0, 0, 0], ["Ti", "4h", 0.1753, 0.6753, 0.5], ["Al", "4g", 0.3778, 0.8778, 0]], "relaxed_in": "r²SCAN", "starting_structure": "a calculated one from the Alexandria database"}, "ground_state": {"method": "r²SCAN", "program": "dft", "energy_above_hull_meV_per_atom": 65, "magnetic_order": "antiferromagnetic"}, "notes_on_the_results": {"notes": ["With 2% less and more volume (steps of 0.02 in ln V), and the shape and atoms relaxed, in the same magnetic order, the pressure changes by +2.35 and −2.18 GPa, which is a bulk modulus of 113 GPa. Each 1% of volume changes a by 0.31% and c by 0.39%.", "The integral of the spin density's size, which is 0.61 μB per atom, changes by −4.89% when squeezed and by +4.71% when stretched, so d ln m/d ln V is 2.40."]}, "run_times": {"this_property": ["r²SCAN relaxation in a fixed cell, 5 runs (20 atoms, 250 k-points, spin-polarised): from 54 s (1 step) to 1.8 min (2 steps) on 16 vCPUs (Intel Xeon), summing to 6.7 min."]}}